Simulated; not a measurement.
{"formula": "TaMo2Se6", "space_group": "C2/m", "property": "optical response and colour of a metal", "method": {"name": "r²SCAN+rVV10", "program": "dft", "known_error": "In our tests on 21 metals, its reflectance near 633 nm missed the measured one by 4 percentage points in the median, but by 19 to 28 in copper, TiN and AuAl₂, and in an earlier test by 38 in VN."}, "notes": ["The spectrum is that of independent particles, without local fields or spin–orbit coupling. The free electrons' damping isn't calculated, but taken as 0.1 eV. The transitions between bands are smeared by 0.1 eV, and their lifetimes, which would smooth peaks and dips, are left out.", "A reflectance is a flat surface's at normal incidence, and the colour is that of its mirror reflection in daylight. They and ε are means over polarisations. The film is free-standing and has that mean ε, and the sunlight is AM1.5G. The sphere is far smaller than the wavelength, and a value for a range is a mean over photon energy. The dip is the lowest clear local minimum from 390 to 750 nm, and its place is only rough.", "The lowest plasmon is taken as the first energy at which ε₁ rises through zero with an ε₂ under 2, or under 5 if that zero is sharp. The strongest peak of energy loss can lie far higher. Over 8 eV ε₁ often grazes zero, so the plasmon can be many eV wide, and another zero could have counted. Its energy hasn't been tested against measurement."], "caution": "Some of these results are doubtful; see the notes after them.", "structure": {"cell": {"a": 16.499, "b": 3.373, "c": 7.627, "beta": 111.48}, "sites": [["Ta", "2a", 0, 0, 0], ["Mo", "4i", 0.3152, 0, 0.622], ["Se", "4i", 0.1668, 0, 0.1012], ["Se", "4i", 0.1618, 0, 0.6013], ["Se", "4i", 0.4926, 0, 0.7419]], "relaxed_in": "r²SCAN+rVV10", "starting_structure": "a calculated one from the Alexandria database"}, "values": {"unscreened_plasma_energy_of_free_electrons_eV": 1.52, "least_unscreened_plasma_energy_over_polarisations_eV": 0.45, "polarisation_of_plasmon_and_onset": "in the direction in which the crystal conducts best", "lowest_plasmon_eV": 21.07, "interband_onset_eV": null, "reflectance_percent": {"450 nm": 36, "550 nm": 35, "633 nm": 35, "650 nm": 36}, "permittivity_at_633_nm": {"ε1": 9.3, "ε2": 8.2}, "dip_in_reflectance": {"wavelength_nm": 580, "reflectance_percent": 34}, "interband_ε2": {"0.5 eV": 23, "0.75 eV": 21, "1 eV": 13, "1.25 eV": 7.2, "1.5 eV": 7.0, "2 eV": 8.1, "3 eV": 11, "5 eV": 11}, "colour_CIELAB": {"L*": 66, "a*": -1, "b*": -2, "C*": 2}, "sunlight_absorbed_by_an_opaque_piece_percent": 61, "daylight_through_a_10_nm_film_percent": 42, "width_of_hyperbolic_range_eV": 0.0, "absorption_of_a_small_sphere_in_water_um2_per_um3": {"400 to 700 nm": 8.7, "700 to 1350 nm": 4.6}, "mean_interband_ε2_from_800_to_2500_nm": 14}, "ground_state": {"method": "r²SCAN+rVV10", "program": "dft", "energy_above_hull_meV_per_atom": 97, "magnetic_order": "none"}, "notes_on_the_results": {"notes": ["The free electrons' plasma energy is 1.52 eV (2.5 along b, 0.7 at 42° from c and 0.4 at 20° from a). The plasmon is given for light polarised in the direction in which the crystal conducts best. That polarisation's ε₁ first rises through zero at 0.30 eV, but with an ε₂ of 23 that is too damped to count as a plasmon. The lowest zero that is sharp, or has little loss, is the plasmon at 21.07 eV.", "Up to 8 eV, the mean ε₂ of the transitions between bands has local peaks of 26 at 0.6 eV and 12 at 3.2 eV. For light polarised in the direction in which the crystal conducts best, the ε₂ of the transitions between bands is already over 1 at 0.3 eV, the lowest energy that is looked at, so no onset is given. A clear window, in which it stays under 1 just above the plasmon, is looked for only where the plasmon lies under 5 eV.", "At 633 nm, by axis, ε is 3.2 + 7.3i along b, 12 + 7.5i along c and 13 + 9.9i perpendicular to the bc plane. Depending on the polarisation, the reflectance runs from 31 to 44%, a contrast of 13 points.", "Between 0.5 and 5 eV, a small sphere of it in water absorbs with its most prominent peak at 1.92 eV, where its cross-section for each volume is 8.2 μm² per μm³ and ε is 2.6 + 7.9i for the polarisation that absorbs most. By 5 eV that cross-section has risen further, to 38. The sphere's plasmon needs ε₁ near −3.5 and a small ε₂.", "From 5.19 eV to 6.66 eV, ε₁ is negative for one polarisation and positive for another, and that is the widest of several such stretches. But to count as hyperbolic it has to be larger in size than ε₂ in both, and no such range is 0.05 eV wide. Within that stretch it comes nearest at 5.72 eV, where ε is −3.0 + 8.2i along b and 2.6 + 8.6i at 9° from c.", "Local fields would change ε most for light polarised perpendicular to its layers. Its free electrons move almost only along one direction. Such a metal often opens a gap by a Peierls distortion, which needs a larger cell or less symmetry than the relaxation allows."]}, "run_times": {"this_property": ["r²SCAN+rVV10 single point with independent-particle optics (9 atoms, 405 k-points, 142 bands, k·p interpolation between the k-points): 44 s on 16 vCPUs (AMD EPYC)."]}}